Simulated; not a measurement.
{"property": "core-level binding energies and their shifts (XPS)", "surface": "hydroxylated α-Al₂O₃(0001), with 15.3 bridging OH per nm²", "species": "What this step leaves on the surface.", "step": "Later ligand exchange, on hydroxylated α-Al₂O₃(0001), with 15.3 bridging OH per nm²: first SiH₃(NiPr₂) binds at O–H and loses NiPr₂ as HNiPr₂; and in this step the grafted group loses H as H₂ to another O–H", "equation": "O–H* + O–SiH₃* → (O)₂SiH₂* + H₂", "notation": "A star marks what is bound to the surface. The atoms before a grafted atom count the surface's hydrogens that its ligands have taken, and it may be bonded to more. NiPr₂ is diisopropylamido.", "molecules": ["SiH₃(NiPr₂), (diisopropylamino)silane (DIPAS)", "H₂, hydrogen"], "structure_from": "r²SCAN+rVV10 in our DFT code relaxed it, after a search with a learned potential. In that functional the step's energy is -0.32 eV, where a negative one is downhill. That doesn't show that the step occurs, and the product may have lower forms.", "series": ["Core levels after a step on several surfaces: first SiH₃(NiPr₂) binds at X–H and loses NiPr₂ as HNiPr₂; and in this step the grafted group loses H as H₂ to another X–H, changing the surface"], "slab": "The slab was cut from the bulk crystal, with 4 Al–O₃–Al layers, of which the lowest is held. Each outer Al was replaced by three H. Its back is bare and relaxed. Here its cell has 49 Al, 84 O, 21 H and Si in all, on 1.37 nm², which makes 0.73 of the added species per nm².", "definition": "A binding energy is the energy that takes one electron out of that atom's core shell, with the other electrons relaxed and the nuclei held, as in the main line of an X-ray photoelectron spectrum (XPS). It counts from the clean face's vacuum level, with the substrate's own lines held where they are on the clean face, as spectra are aligned in practice. A measured spectrum counts from the sample's Fermi level, and so lies several eV lower, so it's the distances between the lines here, the substrate's included, that compare with one. A shift is this line less the other, so that a positive one is a higher binding energy. Its initial-state part is the change in the depth of the shell's Kohn–Sham level without a hole, and its final-state part is the rest, which is negative where the hole is better screened. Satellites, multiplets and vibrations are left out.", "method": "Plane-wave PAW DFT in VASP 6.6.1, in r²SCAN, HSE06 and PBEsol, all on that one structure, with a cutoff of 450 eV, real-space projectors, Gaussian smearing of 0.05 eV, the Γ point, and the Coulomb kernel cut off across the vacuum. The PAW files are Al_GW, O, H and Si_GW. Each energy is the difference of two self-consistent total energies, with and without the hole (ΔSCF). The hole is spherical and has no spin, and the rest of the core is frozen. The runs have no spin. The electron leaves the slab. Our own classical correction turns the thin slab, with a hole in every cell, into a thick solid with one hole. It treats the hole as a charge in a layered dielectric (after Komsa and Pasquarello, Phys. Rev. Lett. 110, 095505, 2013), whose permittivity is the slab's own answer to a field in r²SCAN. With a hole the bands' fillings are held, with few or no empty bands, so VASP's warnings of too few bands and of their order are expected. The energy is minimised until a step gains under 3 meV, or for at most 16 steps (twice, if those still gain over 30), in PBEsol from the ground state's orbitals, and then in each other functional from the last one's. That aims at the state which grows out of the ground state, though where the hole pulls an empty level down, electrons can drift into it. Charges are Bader's, from critic2, and count the hole's own. They're only a rough guide to a shift, since a hole makes its atom's basin swell, and the border between two atoms of one element moves easily. So a species' gain of Bader electrons overstates what the hole draws from the slab, most of all where its atom is bonded to the surface. A bond here is a distance within about 0.4 Å of the sum of two covalent radii. For H that is 0.3 Å, so a line's fragment may be named without an H that bridges to the surface.", "scale": "The calculation gives only differences, so each functional is made to match one measured line of each element, which no shift depends on: Si 2p3/2 at 107.1 eV in SiH4 gas (our estimate from the 107.3 eV that Ozaki et al., 2016 give for Si 2p, which we take for the doublet's centre); O 1s at 539.9 eV in H2O gas (as given by Ozaki et al., 2016); Al 2p3/2 at 72.7 eV from the Fermi level in aluminium (as given by Preobrajenski et al., 2021), with HSE06 made to match r²SCAN on AlCl3 gas instead. ", "known_errors": "Our lab check was on OH, water and small molecules on oxides, half of them on TiO₂. r²SCAN missed 14 measured shifts between two lines of one element in one sample by 0.30 eV on average, or 11% of their mean size (HSE06 by 0.31 eV and PBEsol by 0.29 eV), and by 1.1 at most, and had the right sign in 14 of the 14 of 0.2 eV or more. It missed 4 distances between lines of unlike elements by 0.34 eV on average, or 0.16% (HSE06 by 0.26 eV and PBEsol by 0.53 eV), and by 0.5 at most. That met our own marks. It had no case like this one, with such a species on this sort of substrate, so these values' errors may be larger. The scale of Al is set in a metallic crystal, and carries over to other materials less well. On such scales r²SCAN's binding energies of gases were off from measurements by -0.1 to +0.1 eV for Sn, -1.2 to -0.3 eV for Ti, -1.1 to -0.3 eV for Cr, +0.3 to +0.4 eV for Fe and +0.2 to +0.9 eV for Co (at most 0.3%), and no other element was tested. A distance between such a line and another element's has that error too, and shifts between like compounds should be surer. On the molecules by which we chose the PAW files, r²SCAN's shifts differed on average from those of all-electron PySCF, whose whole core relaxes, by 0.18 eV for Si (7%; 6 molecules; 0.11 eV in the final-state part alone), 0.03 eV for O (2%; 8 molecules; 0.05 eV in the final-state part alone) and 0.15 eV for Al (6%; 6 molecules; 0.09 eV in the final-state part alone). In tests on a few insulators and semiconductors, a line moved by 0.03 eV on average and 0.16 at most with the holes twice as far apart, at the same coverage (21 holes, in PBEsol); by 0.03 eV on average and 0.10 at most with a thicker slab (9 holes, in PBEsol); by 0.01 eV on average and 0.08 at most with a finer k-mesh (15 holes, in PBEsol); by 0.03 eV on average and 0.13 at most with a cutoff of 600 eV and exact projectors (9 holes, in r²SCAN). Between our thin slabs of one compound, the distance of the substrate's own lines from each other varies by up to about 0.4 eV (0.7 in SrTiO₃). No shift of a surface species from a free molecule was checked against measurements, and such a one also has the error of the face's vacuum level. The lines are for this coverage, and include the field of the species in the other cells. In three PBEsol tests outside metals, a quarter of the coverage moved a line by 0.14 to 0.37 eV, or 14 to 27% of the species' change to the vacuum level. A line also depends on its structure: bonds 0.02 Å shorter moved one molecule's Hf 4f by 0.22 eV.", "substrate": {"about": "Its own lines are of a hole on one atom near the clean slab's middle, which is only 4 Å under its outermost atoms, moved by their initial-state shifts to the mean of that element's atoms there.", "binding_energy_eV": {"Al 2p3/2": {"r²SCAN": 77.52, "HSE06": 77.42, "PBEsol": 77.28}, "O 1s": {"r²SCAN": 534.24, "HSE06": 534.16, "PBEsol": 534.34}}, "standard_deviation_of_those_atoms'_levels_in_r²SCAN_eV": {"Al": 0.13, "O": 0.04}, "electronic_permittivity_in_the_slab's_middle_in_r²SCAN": 3.2, "change_of_the_vacuum_level_from_the_clean_face's_in_r²SCAN_eV": 0.35}, "lines": [{"line": "Si 2p3/2", "atom": "Si1", "which_is": "Si in SiH2, bonded to 2 H, and to 2 O of the surface", "atoms_like_it_with_itself": 1, "bond_lengths_ang": {"H": [1.49, 1.5], "surface O": [1.63, 1.64]}, "height_over_the_clean_face's_outermost_heavy_atom_ang": 0.9, "binding_energy_eV": {"r²SCAN": 105.51, "HSE06": 105.52, "PBEsol": 105.38}, "shifts": [{"from": "free SiH3(NiPr2)'s Si bonded to 3 H and N", "eV": {"r²SCAN": -0.91, "HSE06": -0.92, "PBEsol": -1.0}, "initial-state_part_in_r²SCAN_eV": -0.16, "final-state_part_in_r²SCAN_eV": -0.75}], "in_r²SCAN": {"bader_charge_without_and_with_the_hole_e": [2.96, 2.65], "species'_gain_of_bader_electrons_with_the_hole": 0.5, "correction_for_the_hole's_images_already_included_eV": 2.29}}, {"line": "O 1s", "atom": "O2", "which_is": "surface O bonded to 2 Al, and to Si of the species", "atoms_like_it_with_itself": 2, "bond_lengths_ang": {"Al": [1.83, 2.0], "species Si": [1.63]}, "height_over_the_clean_face's_outermost_heavy_atom_ang": 0.0, "binding_energy_eV": {"r²SCAN": 535.05, "HSE06": 534.95, "PBEsol": 535.1}, "shifts": [{"from": "the substrate's own line", "eV": {"r²SCAN": 0.81, "HSE06": 0.79, "PBEsol": 0.76}, "initial-state_part_in_r²SCAN_eV": 0.39, "final-state_part_in_r²SCAN_eV": 0.42}], "in_r²SCAN": {"bader_charge_without_and_with_the_hole_e": [-1.65, -0.94], "range_of_the_like_atoms'_initial-state_shifts_from_this_one_eV": [0.0, 0.13], "correction_for_the_hole's_images_already_included_eV": 2.18}}], "agreement_of_the_functionals": {"shifts_whose_sign_they_agree_on": 2, "shifts_whose_sign_they_disagree_on": 0, "their_mean_span": "0.07 eV, or 8% of the shifts' mean size"}, "clean_face's_top_atoms'_binding_energies_in_r²SCAN_eV": ["O bonded to H and 2 Al, 0.0 Å deep: 535.89", "O bonded to 4 Al, 2.2 Å deep: 534.48"], "structure": {"about": "In Å, with z along the outward normal. The atoms with lines are numbered, and the rest of the species and the slab's nearest atoms follow.", "cell_ang": [[12.576, 0.0, 0.0], [-6.288, 10.891, 0.0], [0.0, 0.0, 19.0]], "atoms": ["Si1 0.00 0.00 0.00", "O2 1.34 0.05 -0.93", "H -0.24 1.10 0.97", "H 0.22 -1.11 0.99", "O -1.32 -0.44 -0.88", "H 0.76 -2.37 -0.15", "Al 2.51 1.14 -1.81", "H -0.28 2.67 -0.15", "Al 1.68 -1.47 -2.18", "O -0.38 2.29 -1.03", "O 0.52 -2.48 -1.07", "O 2.83 -0.29 -3.08", "O 3.03 -1.99 -0.96", "H -2.65 1.37 -0.09", "O 1.18 1.63 -3.11", "O 0.09 -1.02 -3.11", "O 2.14 2.69 -0.95", "H 3.74 -1.33 -0.89", "O 4.06 0.68 -1.00", "Al -1.04 -1.98 -1.86", "H 4.21 0.86 -0.07", "H -1.76 -3.37 -0.12", "Al -0.12 0.62 -3.95", "O -3.02 1.58 -0.95", "Al 0.79 3.24 -2.21", "Al -2.79 0.12 -2.16", "H 2.92 3.28 -0.92"]}, "run_times": ["the ground state of a slab in VASP, in PBEsol and then r²SCAN and then HSE06, with its answer to a field (155 atoms): 1,402 s on 16 vCPUs (AMD EPYC).", "a core hole of a slab in VASP, in PBEsol and then r²SCAN and then HSE06, 2 runs (155 atoms): 665 to 846 s each on 16 vCPUs (AMD EPYC, Intel Xeon)."]}